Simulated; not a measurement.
{"formula": "Cs2RbInP2", "space_group": "Ibam", "property": "point defect", "of": {"defect": "Sn on In's site"}, "method": {"name": "r²SCAN+rVV10 supercell at one k-point, searched from several starting structures in PBEsol, corrected for its size, and set against HSE06's band edges", "program": "VASP 6.6.1, with our DFT code for the band edges and the permittivity, and pydefect 0.10.1 for the correction"}, "notes": ["Charges from +1 to −1 were calculated, in a supercell of 48 atoms whose images lie 10.4 Å apart. There, at one mean-value k-point, away from Γ, VASP relaxed eleven defect structures with PBEsol, and then, with r²SCAN+rVV10, the best at each charge that the defect held. A relaxation stops, often at its first step in the second functional, once it is predicted to gain under 4 meV more in the first or 8 meV in the second, and that gain is counted. One that runs out of steps may have up to 50 meV left. The size correction (after Kumagai and Oba) uses a static permittivity of 9.5 to 14.1 by axis.", "Only the nearest neighbours are listed, so longer bonds may be left out.", "The remaining notes are on the crystal's structure and ground state.", "The gap in r²SCAN+rVV10 is typically 20 to 30% too narrow, by our tests."], "caution": "Some of these results are doubtful; see the notes after them.", "structure": {"cell": {"a": 7.793, "b": 15.658, "c": 6.931}, "sites": [["Cs", "8j", 0.2345, 0.3218, 0], ["Rb", "4a", 0, 0, 0.25], ["In", "4b", 0.5, 0, 0.25], ["P", "8j", 0.1808, 0.5909, 0]], "relaxed_in": "r²SCAN+rVV10", "starting_structure": "a calculated one from the Alexandria database"}, "values": {"host_band_gap_eV": 1.55, "stable_charges": [1, 0], "further_charges_may_be_stable": true, "transition_levels": [{"charges": "+1/0", "above_valence_band_eV": null, "below_conduction_band_eV": null}], "formation_energy_with_fermi_level_at_valence_band_top_eV": {"+1": -0.7, "0": null, "-1": 2.74}, "formation_energy_with_fermi_level_in_mid_gap_eV": 0.08, "growth_for_these_energies": {"favours_the_defect": "most", "chemical_potentials_from_elements_at_0_K_eV": {"Sn": -0.45, "In": -0.58}, "in_equilibrium_with": ["solid Cs₅P₄ from Alexandria", "solid Cs₂P₃ from the Materials Project", "solid CsSn from the Materials Project", "solid CsRb₄P₄ from OQMD"]}, "unpaired_electrons": {"+1": 0, "0": 1}}, "ground_state": {"method": "r²SCAN+rVV10", "program": "our DFT code", "energy_above_hull_meV_per_atom": 0, "magnetic_order": "none"}, "notes_on_the_results": {"notes": ["Aligned by the mean electrostatic potential, HSE06's valence-band top lies 0.30 eV below r²SCAN+rVV10's, and its conduction-band bottom 0.11 eV above r²SCAN+rVV10's, whose gap is 1.14 eV with the supercell's settings. Unless it is said below, a deep level stays put while those edges move, so its depth changes by that edge's shift.", "It isn't known whether the defect can turn negative.", "At a charge of +1, it has 4 P at 2.57 Å, where In had 4 P at 2.65 Å. At a charge of 0 the defect has the localised electron. 30% of its orbital is on one Sn, with 45% in all on four P nearby. The Sn's 4 bonds to P, of 2.57 Å, lengthen by 0.14 Å.", "The following capture's numbers are only for information, and aren't settled, since the energy of one of its two charges isn't. At a charge of 0 the defect can capture a hole from the valence-band top, which frees 1.39 eV. The atoms then move, by 2.9 amu^½ Å in mass-weighted distance, and give 0.46 eV to phonons, so the emission peaks at 0.93 eV. Of that relaxation, 0.12 eV is the correction for the cell's size, mostly for the ions' polarisation beyond it. The motion and its forces are only those within the cell. By the forces that set off that motion, the phonons' mean energy is 28 meV, and so the Huang–Rhys factor is 16. That makes the band 0.27 eV wide at half its height in the cold, and 0.38 eV at 300 K. The two states' parabolas cross 0.47 eV up, which is the classical barrier to capture without light. Any error in HSE06's gap passes into these energies.", "At a charge of 0 the electron is loosely trapped. In our tests such ones came out up to 1.1 eV deeper than in HSE06, so that charge's energy and levels aren't settled.", "These numbers aren't settled, and are only for information. With the Fermi level at the valence-band top, the formation energy came out at 0.69 eV at a charge of 0. A localised carrier's energy is from an orbital of the distorted cell without it, and moves with its band edge from r²SCAN to HSE06. Counted from the valence-band top, the runs put the level (+1/0) at 1.39 eV.", "With the Fermi level less than 0.70 eV above the valence-band top its energy is below zero, so it would form until it had pushed the Fermi level back."], "on_the_method": {"known_error": "Twenty donors' levels were 0.15 eV from measured ones on average, but the seven deeper than 0.1 eV were 0.4 off and the worst 1.4; formation energies were 0.5 eV off for Schottky and Frenkel pairs, nearly all in halides, and a like calculation of neutral oxygen vacancies was 0.8 eV off."}}, "run_times": {"this_property": ["Our DFT code, r²SCAN single point, 2 runs (12 atoms): 11 s (24 k-points) and 16 s (96 k-points) on 4 vCPUs (Intel Xeon).", "Our DFT code, r²SCAN single point with band energies, 3 runs (12 atoms): from 14 s (48 k-points, bands at 4 k-points) to 22 s (24 k-points, bands at 30 k-points) on 4 vCPUs (Intel Xeon), summing to 52 s.", "Our DFT code, HSE06 single point with band energies (12 atoms, 32 k-points, bands at 2 k-points): 1.7 min on 16 vCPUs (AMD EPYC).", "Our DFT code, r²SCAN DFPT Γ-point phonons, permittivity and Born charges with their ground state (12 atoms, 48 k-points, further k-points of its own for the field's response): 43 s on 16 vCPUs (AMD EPYC).", "pydefect, finite-size charge corrections, 16 runs: 2 to 5 s each on 4 vCPUs, summing to 51 s.", "Its runs, timed or not, include those on the perfect crystal, and any on an element, but not those behind its hull of competing phases."]}}